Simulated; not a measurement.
{"formula": "Li2ZnGe", "space_group": "F-43m", "property": "relaxed structure and ground state", "method": {"name": "vdW-DF3-opt2", "program": "VASP 6.6.1", "in_general": "The crystal is relaxed with density functional theory in VASP, a plane-wave PAW code, using vdW-DF3-opt2, a nonlocal van der Waals functional, with spin. DFT starts from a learned potential's guess (PET-MAD or PET-OMat) where that lies near the starting structure, and from the starting structure too where the guess goes far. A few collinear magnetic orders are tried wherever a moment survives, and the relaxation keeps the starting symmetry unless such an order lowers it. All this is at 0 K, for perfectly ordered crystals, without zero-point energy, spin–orbit coupling or a Hubbard U. VASP gives the energies, forces and stresses, and our own optimiser moves the atoms and the cell, with the stress corrected for the finite cutoff."}, "structure": {"cell": {"a": 6.115}, "sites": [["Li", "4a", 0, 0, 0], ["Li", "4c", 0.25, 0.25, 0.25], ["Zn", "4b", 0.5, 0.5, 0.5], ["Ge", "4d", 0.75, 0.75, 0.75]], "relaxed_in": "vdW-DF3-opt2", "starting_structure": "a measured one from the Crystallography Open Database", "before_relaxation": {"space_group": "F-43m", "cell": {"a": 6.114}, "sites": [["Li", "4a", 0, 0, 0], ["Li", "4c", 0.25, 0.25, 0.25], ["Zn", "4b", 0.5, 0.5, 0.5], ["Ge", "4d", 0.75, 0.75, 0.75]]}}, "values": {"volume_Å3_per_atom": 14.29, "density_g_per_cm3": 4.41, "formation_energy_eV_per_atom": -0.348, "band_gap_eV": 0.0, "magnetic_order": "none"}, "measured": ["Measured at an unlisted temperature: a = 6.114 Å (Solid State Sciences 8, 208, 2006; COD 1528672). The relaxed volume is 0.1% larger."], "notes_on_the_results": {"notes": ["Relaxed Li₂ZnGe: space group F-43m, 4 atoms in the primitive cell, 14.29 Å³ per atom, 4.41 g/cm³", "Neighbours: Li1 has 4 Li at 2.65 Å, 4 Ge at 2.65 Å and 6 Zn at 3.06 Å. Li2 has 4 Zn at 2.65 Å, 4 Li at 2.65 Å and 6 Ge at 3.06 Å. Zn has 10 Li (4 at 2.65 and 6 at 3.06 Å) and 4 Ge at 2.65 Å. Ge has 10 Li (4 at 2.65 and 6 at 3.06 Å) and 4 Zn at 2.65 Å.", "Formation energy: −0.348 eV per atom, from bcc Li (space group Im-3m), hcp Zn (space group P6_3/mmc) and Ge (space group Fd-3m).", "Magnetism: no moments survive from a start with parallel spins.", "Band gap (vdW-DF3-opt2): none, or under 0.05 eV, as the valence and conduction bands touch or nearly do. They are at most 0.04 eV apart, and the search goes no further. The density of states at the Fermi level, averaged over about 0.1 eV, is under 0.02 per eV per atom."]}, "run_times": {"this_calculation": ["VASP, vdW-DF3-opt2 single point, 2 runs (4 atoms): 11 s (5×5×5 k-mesh, spin-polarised, light settings) and 14 s (8×8×8 k-mesh) on 16 vCPUs (AMD EPYC).", "The learned potential PET-OMat, finite-difference Hessian to precondition DFT's relaxation, 3 runs (4 atoms): 9 to 10 s each on 4 vCPUs (AMD EPYC), summing to 28 s.", "VASP, vdW-DF3-opt2 relaxation, 3 runs (4 atoms): from 43 s (6×6×6 k-mesh, 4 steps) to 80 s (2,000 k-points, 3 steps) on 16 vCPUs (AMD EPYC), summing to 3.1 min.", "VASP, vdW-DF3-opt2 single point with band energies (4 atoms, 9×9×9 k-mesh, bands at 318 k-points): 41 s on 16 vCPUs (AMD EPYC).", "Together these used 70 vCPU-minutes."]}}